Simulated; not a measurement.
{"formula": "Ti6IrN4", "space_group": "Cmcm", "property": "Mössbauer parameters", "of": {"nucleus": "193Ir"}, "method": {"name": "r²SCAN", "program": "dft", "known_error": "These runs use's own PAW data, which differ from the ground state's."}, "notes": ["Spin–orbit coupling is left out, which can move the gradients at and beside Ir. In our tests it moved some heavy elements' by next to nothing, and Bi's in Bi₂Se₃ by over half.", "Where the asymmetry is near 1, the signs and Vzz's axis say little."], "structure": {"cell": {"a": 3.01, "b": 10.301, "c": 16.036}, "sites": [["Ti", "4a", 0, 0, 0], ["Ti", "4c", 0, 0.1411, 0.25], ["Ti", "8f", 0, 0.2778, 0.5787], ["Ti", "8f", 0, 0.4613, 0.1481], ["Ir", "4c", 0, 0.834, 0.25], ["N", "8f", 0, 0.093, 0.1195], ["N", "8f", 0, 0.3623, 0.039]], "relaxed_in": "r²SCAN", "starting_structure": "a calculated one from the Alexandria database"}, "values": {"sites": {"Ir": {"isomer_shift_mm_per_s": 2.3, "quadrupole_splitting_mm_per_s": 3.7, "Vzz_1e21_V_per_m2": 21.4, "asymmetry": 0.89, "Vzz_axis": "along a"}}}, "ground_state": {"method": "r²SCAN", "program": "dft", "energy_above_hull_meV_per_atom": 29, "magnetic_order": "none"}, "notes_on_the_results": {"notes": ["The parameters are for atoms at rest. Velocities are for the γ ray of 73 keV. The splitting has the sign of eQVzz, for the ground level's tabulated quadrupole moment Q of +751 mb (Stone, IAEA, INDC(NDS)-0833, 2021).", "By Löwdin's projections in the DFT code, Ir's d orbitals hold 7.98 electrons, and dxy + dx²−y² − (dxz + dyz)/2 − dz² is +0.11, with z along the axis of Vzz. These counts move charge from anions to cations, so they compare only between sites with like neighbours, and to about 0.03 electron. A positive imbalance makes Vzz more positive, but uneven p orbitals, which aren't counted, often outweigh it.", "The isomer shift is against Ir metal, from the density at the nucleus by a straight line that is fitted to the measured shifts of 7 sites. So few sites make the known error itself unsure, and five of them are complex ions, which we calculated in salts of our own choice."]}, "run_times": {"this_property": ["r²SCAN single point with electric field gradients (22 atoms, 768 k-points): 5.7 min on 4 vCPUs (Intel Xeon).", "r²SCAN single point with electric field gradients on a coarser k-mesh as a check (22 atoms, 384 k-points): 1.7 min on 4 vCPUs (Intel Xeon).", "r²SCAN single point (22 atoms, 384 k-points): 25 s on 16 vCPUs (AMD EPYC).", "Together these used 36 vCPU-minutes."]}}